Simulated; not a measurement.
{"formula": "C8H5Cl2NO2S4", "space_group": "P-1", "property": "electric field gradients and quadrupole couplings", "method": {"name": "r²SCAN+rVV10", "program": "dft", "known_error": "In our tests on 74 crystals, 83 quadrupole couplings of various elements lay typically 10% from the measured ones, and within 25% four times in five, though small ones can be far off."}, "notes": ["The gradients are for atoms at rest. Vzz is the tensor's principal value of largest size. A coupling is the size of eQVzz/h, for the isotope's tabulated quadrupole moment Q (Stone, IAEA, INDC(NDS)-0833, 2021). A site's number counts its element's sites in the structure's order.", "Our tests had no ²H, and no ¹⁴N in a molecule. Where water or a CH₃, NH₃ or NH₄ group turns, a measured coupling is an average, and can be far smaller.", "The remaining notes are on the crystal's structure and ground state.", "In a crystal of molecules, the gap in r²SCAN+rVV10 was typically 35 to 45% narrower than by G₀W₀ in our tests."], "caution": "Some of these results are doubtful; see the notes after them.", "structure": {"cell": {"a": 7.634, "b": 8.015, "c": 10.053, "alpha": 85.49, "beta": 88.16, "gamma": 84.46}, "sites": [["C", "2i", 0.0414, 0.2245, 0.1993], ["C", "2i", 0.1437, 0.7494, 0.835], ["C", "2i", 0.1748, 0.7229, 0.9687], ["C", "2i", 0.2287, 0.6688, 0.5043], ["C", "2i", 0.2588, 0.6325, 0.637], ["C", "2i", 0.2882, 0.4566, 0.6821], ["C", "2i", 0.4097, 0.9976, 0.7957], ["C", "2i", 0.4327, 0.8309, 0.7339], ["H", "2i", 0.2983, 0.0761, 0.7519], ["H", "2i", 0.3865, 0.9841, 0.9034], ["H", "2i", 0.4783, 0.8498, 0.6301], ["H", "2i", 0.4723, 0.9367, 0.2231], ["H", "2i", 0.467, 0.2564, 0.2149], ["O", "2i", 0.1015, 0.1988, 0.3112], ["O", "2i", 0.3216, 0.3983, 0.7953], ["N", "2i", 0.2659, 0.7546, 0.7288], ["S", "2i", 0.002, 0.7272, 0.0834], ["S", "2i", 0.1881, 0.2394, 0.0582], ["S", "2i", 0.2213, 0.5085, 0.4012], ["S", "2i", 0.2647, 0.3202, 0.5512], ["Cl", "2i", 0.1922, 0.8667, 0.4315], ["Cl", "2i", 0.374, 0.6774, 0.0405]], "relaxed_in": "r²SCAN+rVV10", "starting_structure": "a measured one from the Crystallography Open Database"}, "values": {"sites": {"C1": {"Vzz_1e21_V_per_m2": -2.68, "asymmetry": 0.9}, "C2": {"Vzz_1e21_V_per_m2": 1.24, "asymmetry": 0.82}, "C3": {"Vzz_1e21_V_per_m2": 2.24, "asymmetry": 0.85}, "C4": {"Vzz_1e21_V_per_m2": -2.4, "asymmetry": 0.64}, "C5": {"Vzz_1e21_V_per_m2": 1.45, "asymmetry": 0.49}, "C6": {"Vzz_1e21_V_per_m2": -2.82, "asymmetry": 0.83}, "C7": {"Vzz_1e21_V_per_m2": 0.76, "asymmetry": 0.21}, "C8": {"Vzz_1e21_V_per_m2": 3.28, "asymmetry": 0.13}, "H1": {"Vzz_1e21_V_per_m2": 2.83, "asymmetry": 0.01, "isotope": "2H", "quadrupole_coupling_size_MHz": 0.195, "highest_NQR_line_MHz": 0.147}, "H2": {"Vzz_1e21_V_per_m2": 2.81, "asymmetry": 0.03, "isotope": "2H", "quadrupole_coupling_size_MHz": 0.194, "highest_NQR_line_MHz": 0.147}, "H3": {"Vzz_1e21_V_per_m2": 2.68, "asymmetry": 0.08, "isotope": "2H", "quadrupole_coupling_size_MHz": 0.185, "highest_NQR_line_MHz": 0.143}, "H4": {"Vzz_1e21_V_per_m2": 2.82, "asymmetry": 0.02, "isotope": "2H", "quadrupole_coupling_size_MHz": 0.195, "highest_NQR_line_MHz": 0.147}, "H5": {"Vzz_1e21_V_per_m2": 2.64, "asymmetry": 0.06, "isotope": "2H", "quadrupole_coupling_size_MHz": 0.183, "highest_NQR_line_MHz": 0.14}, "O1": {"Vzz_1e21_V_per_m2": -12.8, "asymmetry": 0.34, "isotope": "17O", "quadrupole_coupling_size_MHz": 7.91, "highest_NQR_line_MHz": 2.32}, "O2": {"Vzz_1e21_V_per_m2": -12.8, "asymmetry": 0.33, "isotope": "17O", "quadrupole_coupling_size_MHz": 7.9, "highest_NQR_line_MHz": 2.32}, "N": {"Vzz_1e21_V_per_m2": -13.2, "asymmetry": 0.09, "isotope": "14N", "quadrupole_coupling_size_MHz": 6.54, "highest_NQR_line_MHz": 5.04}, "S1": {"Vzz_1e21_V_per_m2": -23.6, "asymmetry": 0.81, "isotope": "33S", "quadrupole_coupling_size_MHz": 39.6, "highest_NQR_line_MHz": 21.8}, "S2": {"Vzz_1e21_V_per_m2": 22.5, "asymmetry": 0.89, "isotope": "33S", "quadrupole_coupling_size_MHz": 37.8, "highest_NQR_line_MHz": 21.3}, "S3": {"Vzz_1e21_V_per_m2": -23.0, "asymmetry": 0.84, "isotope": "33S", "quadrupole_coupling_size_MHz": 38.6, "highest_NQR_line_MHz": 21.5}, "S4": {"Vzz_1e21_V_per_m2": 22.9, "asymmetry": 0.89, "isotope": "33S", "quadrupole_coupling_size_MHz": 38.3, "highest_NQR_line_MHz": 21.6}, "Cl1": {"Vzz_1e21_V_per_m2": 37.4, "asymmetry": 0.14, "Vzz_axis": "towards a neighbouring C", "isotope": "35Cl", "quadrupole_coupling_size_MHz": 73.8, "highest_NQR_line_MHz": 37.0}, "Cl2": {"Vzz_1e21_V_per_m2": 37.4, "asymmetry": 0.1, "Vzz_axis": "towards a neighbouring C", "isotope": "35Cl", "quadrupole_coupling_size_MHz": 73.9, "highest_NQR_line_MHz": 37.0}}}, "ground_state": {"method": "r²SCAN+rVV10", "program": "dft", "energy_above_hull_meV_per_atom": 315, "magnetic_order": "none"}, "notes_on_the_results": {"notes": ["By Löwdin's projections, Cl1's p orbital along the axis of Vzz holds 1.21 electrons, and the two across it 1.91 each on average; Cl2's p orbital along the axis of Vzz holds 1.21 electrons, and the two across it 1.91 each on average. These counts move charge from anions to cations, so they compare only between sites with like neighbours, and to about 0.03 electron. In our tests such counts followed large changes of a gradient, but not always those of about 10%.", "Where the asymmetry is near 1, Vzz's sign and axis say little.", "The remaining notes are on the crystal's structure and ground state.", "Its volume ends 6% smaller than in the measured structure from which it began. The calculation leaves out thermal and zero-point expansion."]}, "run_times": {"this_property": ["r²SCAN+rVV10 single point with electric field gradients (44 atoms, 64 k-points): 17 s on 16 vCPUs (AMD EPYC).", "r²SCAN+rVV10 single point (44 atoms, 64 k-points): 39 s on 16 vCPUs (AMD EPYC).", "Together these used 15 vCPU-minutes."]}}